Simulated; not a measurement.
{"formula": "SrPb3F8", "space_group": "I4/mmm", "property": "refractive index and optical absorption", "method": {"name": "r²SCAN with spin–orbit coupling, by independent particles, with the shift that would give HSE06's gap without the coupling, and without excitons, local fields or phonons", "program": "dft", "known_error": "In our tests it missed 15 measured gaps of compounds of Tl, Pb or Bi by 0.4 eV on average, mostly too low, and eight refractive indices were 4% too high."}, "notes": ["Each transition is smeared by 0.1 eV, which limits how well an onset is placed.", "In our tests on five halides of Tl or Pb, HSE06's gap with the coupling was 0.4 to 1.0 eV narrower than the measured one.", "The remaining notes are on the crystal's structure and ground state.", "Without spin–orbit coupling, the gap in r²SCAN of a halide of Tl or Pb is typically about 10% too narrow.", "With spin–orbit coupling a gap in r²SCAN is usually too narrow, so it needn't be nearer the real one than the gap without."], "structure": {"cell": {"a": 5.889, "c": 11.777}, "sites": [["Sr", "2a", 0, 0, 0], ["Pb", "2b", 0, 0, 0.5], ["Pb", "4d", 0, 0.5, 0.25], ["F", "16m", 0.247, 0.247, 0.1235]], "relaxed_in": "r²SCAN", "starting_structure": "a calculated one from the Alexandria database"}, "values": {"refractive_index_at_long_wavelengths": 1.75, "electronic_permittivity": 3.06, "refractive_index_at_589_nm": 1.78, "birefringence_at_long_wavelengths": 0.0, "birefringence_at_589_nm": 0.0, "abbe_number": 35, "onset_of_direct_absorption_at_1_per_μm_eV": 5.78, "onset_above_band_gap_eV": 0.23, "onset_of_direct_absorption_at_10_per_μm_eV": 5.91, "direct_absorption_at_589_nm_per_μm": 0, "efficiency_of_an_ideal_solar_cell_0.5_μm_thick_by_direct_absorption_percent": 0.0}, "ground_state": {"method": "r²SCAN", "program": "dft", "energy_above_hull_meV_per_atom": 0, "magnetic_order": "none"}, "notes_on_the_results": {"notes": ["Every transition is moved up by 0.90 eV, which without the coupling would make the least direct gap 6.22 eV, as in HSE06. The coupling narrows r²SCAN's least direct gap by 0.43 eV, to 4.89 eV, which the shift makes 5.78 eV. It narrows r²SCAN's band gap by 0.41 eV, and the same change turns the 5.97 eV in HSE06 into 5.56 eV.", "The polarisations' onsets lie close together: their spread, from where one reaches 1 per μm to where all do, is 0.01 eV.", "Up to 13 eV, the mean ε₂, smoothed by 0.1 eV, has peaks of 6.2 at 6.3 eV, 4.3 at 8.0 eV, 4.0 at 9.9 eV and 2.2 at 11.7 eV.", "Without the coupling, by the same functional and shift, absorption would reach 1 per μm at 6.22 eV, which is 0.25 eV above its band gap of 5.97 eV; the index at 589 nm would be 1.75; the Abbe number would be 40.0; a film's efficiency would be 0.0%."]}, "run_times": {"this_property": ["r²SCAN single point, 2 runs (12 atoms): 9 s (75 k-points) and 13 s (200 k-points) on 4 vCPUs (Intel Xeon).", "HSE06 single point with band energies (12 atoms, 32 k-points, bands at 4 k-points): 20 s on 16 vCPUs (Intel Xeon).", "r²SCAN+SOC single point with band energies (12 atoms, 75 k-points, with a search for the band edges over many further k-points): 9 s on 16 vCPUs (AMD EPYC).", "r²SCAN+SOC single point with independent-particle optics (12 atoms, 75 k-points, 9,375-point k-mesh for the optics, 202 bands): 11 min on 16 vCPUs (AMD EPYC).", "r²SCAN single point with independent-particle optics (12 atoms, 75 k-points, 9,375-point k-mesh for the optics, 101 bands): 84 s on 16 vCPUs (Intel Xeon).", "r²SCAN single point with independent-particle optics (12 atoms, 75 k-points, 101 bands, k·p interpolation between the k-points): 49 s on 4 vCPUs (Intel Xeon).", "Together these used 3.4 vCPU-hours."]}}